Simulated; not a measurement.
{"formula": "FeNbSe3", "space_group": "P2_1/m", "property": "orbital make-up of the electronic states", "method": {"name": "r²SCAN+rVV10, with Löwdin's projections of the states", "program": "our DFT code", "known_error": "In our tests on 61 crystals, our DFT code and VASP agreed within 0.05 eV on a centre and 1 point on a share nine times in ten, but another choice of orbitals often changes a share by 10 to 60% of itself, and typically moves a centre by 0.1 eV, or by 0.3 for an early metal's d and 0.7 for a metal's p."}, "notes": ["Our DFT code projects the states on free atoms' orbitals, made orthogonal by Löwdin's method, and our own script averages over energy, so counts and shares are approximate.", "A shell's centre is the mean energy of the middle 80% of its filled states, over all its element's atoms, and its marks are the means around their 10% and 90% points. Its count includes its share of the bonds, so a formally empty shell has one too.", "Energies are from the Fermi level, and states are counted down to −12 eV, or −17 for Nb 4d and Se 4p. A shell may have gaps between its marks, so its centre is a mean and needn't be a level. Weight in a distant band can pull a mark far out, and the centre too.", "Densities of states are of both spins, and are converged to about 5%, except beside narrow peaks and in dips. Those at the Fermi level are averaged over about 0.1 eV, so beside a steep edge they take in its tail.", "The rest of the states lies in shells that aren't named, such as most elements' outer s, or in no orbital, as between the atoms. Most metals' empty p shells aren't projected on, so their neighbours' counts and shares take in part of that weight.", "These states are calculated without spin–orbit coupling, which would split Se 4p.", "The remaining notes are on the crystal's structure and ground state.", "r²SCAN+rVV10 can give a metal moments that are too large, or that the real one lacks, and can choose the wrong order."], "caution": "The crystal's structure or ground state is in some doubt; see the notes after the results.", "structure": {"cell": {"a": 6.983, "b": 3.519, "c": 9.914, "beta": 115.68}, "sites": [["Fe", "2e", 0.042, 0.25, 0.4057], ["Nb", "2e", 0.9627, 0.25, 0.8142], ["Se", "2e", 0.22, 0.25, 0.6778], ["Se", "2e", 0.3219, 0.25, 0.3345], ["Se", "2e", 0.7746, 0.25, 0.9981]], "relaxed_in": "r²SCAN+rVV10", "starting_structure": "a calculated one, made by putting other elements into a structure from the Materials Project or the Crystallography Open Database and relaxing it with the learned potential PET-OMat"}, "values": {"filled_shells": {"Fe 3d": {"electrons_per_atom": 6.5, "centre_eV": -3.07, "lower_mark_eV": -4.9, "upper_mark_eV": -0.8}, "Nb 4d": {"electrons_per_atom": 4.1, "centre_eV": -3.02, "lower_mark_eV": null, "upper_mark_eV": -0.7}, "Se 4p": {"electrons_per_atom": 4.4, "centre_eV": -3.22, "lower_mark_eV": -5.3, "upper_mark_eV": -1.1}}, "states_at_the_fermi_level_per_eV_per_atom": 0.15, "mean_states_per_eV_per_atom_in_ranges_from_the_fermi_level": {"−1.5 to 0 eV": 0.62, "−0.3 to 0 eV": 0.29, "0 to 0.3 eV": 0.14, "0 to 1.5 eV": 0.49}, "shares_at_the_fermi_level_percent": {"Se 4p": 40, "Fe 3d": 29, "Nb 4d": 27, "the rest": 4}, "states_at_the_fermi_level_per_eV_per_atom_of_its_element": {"Fe 3d": 0.22, "Nb 4d": 0.2, "Se 4p": 0.097}}, "ground_state": {"method": "r²SCAN+rVV10", "program": "our DFT code", "energy_above_hull_meV_per_atom": 35, "magnetic_order": "antiferromagnetic"}, "notes_on_the_results": {"notes": ["Part of Nb 4d lies far down, among the s bands, which pull its lower mark down to −8.1 eV, so that isn't given as a value.", "Within 1.5 eV of the Fermi level the density of states, per eV and atom and averaged over about 0.1 eV, is highest (1.20) at the upper end of that range. Within 1.5 eV of the Fermi level it is lowest (0.13) at +0.05 eV.", "The remaining notes are on the crystal's structure and ground state.", "The ground state's bands, in r²SCAN+rVV10, touch or overlap only slightly, and that functional can close a real gap."]}, "run_times": {"this_property": ["Our DFT code, r²SCAN+rVV10 single point with density of states (20 atoms, 150 k-points, 760-point k-mesh for the density of states, spin-polarised): 5.6 min on 16 vCPUs (AMD EPYC)."]}}